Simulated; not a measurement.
{"formula": "Mg2Ag7Sn2Sb", "space_group": "Cmmm", "property": "electric field gradients and quadrupole couplings", "method": {"name": "r²SCAN", "program": "dft", "known_error": "In our tests on 74 crystals, 83 quadrupole couplings of various elements lay typically 10% from the measured ones, and within 25% four times in five, though small ones can be far off."}, "notes": ["The gradients are for atoms at rest. Vzz is the tensor's principal value of largest size. A coupling is the size of eQVzz/h, for the isotope's tabulated quadrupole moment Q (Stone, IAEA, INDC(NDS)-0833, 2021). A site's number counts its element's sites in the structure's order.", "Spin–orbit coupling is left out, which can move the gradients at and beside Sn and Sb. In our tests it moved some heavy elements' by next to nothing, and Bi's in Bi₂Se₃ by over half.", "The remaining notes are on the crystal's structure and ground state.", "r²SCAN puts grey tin, the reference for Sn, about 0.1 eV per atom too far below white tin, the metal (against the real difference in Mehl et al., arXiv:2010.07168). So a metal's formation energy can be about 0.1 eV too high for each Sn atom, as our fit to measured intermetallics also finds, with a wide scatter. That changes its energy above the hull only where elemental Sn is a competing phase."], "caution": "Some of these results are doubtful; see the notes after them.", "values": {"sites": {"Mg": {"Vzz_1e21_V_per_m2": 0.88, "asymmetry": 0.35, "isotope": "25Mg", "quadrupole_coupling_size_MHz": 4.22, "highest_NQR_line_MHz": 1.24}, "Ag1": {"Vzz_1e21_V_per_m2": 1.53, "asymmetry": 0.08}, "Ag2": {"Vzz_1e21_V_per_m2": 6.4, "asymmetry": 0.12}, "Ag3": {"Vzz_1e21_V_per_m2": 2.03, "asymmetry": 0.98}, "Sn": {"Vzz_1e21_V_per_m2": 5.83, "asymmetry": 0.75}, "Sb": {"Vzz_1e21_V_per_m2": -4.97, "asymmetry": 0.34, "Vzz_axis": "along a (towards a neighbouring Ag)", "isotope": "121Sb", "quadrupole_coupling_size_MHz": 65.3, "highest_NQR_line_MHz": 19.2}}}, "structure": {"cell": {"a": 5.919, "b": 6.248, "c": 13.116}, "sites": [["Mg", "4k", 0, 0, 0.3145], ["Ag", "2a", 0, 0, 0], ["Ag", "4h", 0.2442, 0, 0.5], ["Ag", "8m", 0.25, 0.25, 0.1624], ["Sn", "4l", 0, 0.5, 0.3148], ["Sb", "2b", 0.5, 0, 0]], "relaxed_in": "r²SCAN", "starting_structure": "a calculated one from the Alexandria database"}, "ground_state": {"method": "r²SCAN", "program": "dft", "energy_above_hull_meV_per_atom": 137, "magnetic_order": "none"}, "notes_on_the_results": {"notes": ["At Sb, a coarser mesh of k-points changes the gradient by 9%.", "By Löwdin's projections, Sb's p orbital along the axis of Vzz holds 1.33 electrons, and the two across it 1.28 each on average. These counts move charge from anions to cations, so they compare only between sites with like neighbours, and to about 0.03 electron. In our tests an imbalance of under 0.2 electron followed the gradient poorly.", "At Mg, Ag1, Ag2, Ag3 and Sn, a coarser mesh of k-points may change the gradient by up to a quarter, or by 0.04 × 10²¹ V/m² where it is small.", "Where the asymmetry is near 1, Vzz's sign and axis say little."]}, "run_times": {"this_property": ["r²SCAN single point with electric field gradients, 2 runs (12 atoms): 6 s (432 k-points) and 25 s (864 k-points) on 16 vCPUs.", "r²SCAN single point (12 atoms, 432 k-points): 9 s on 16 vCPUs (AMD EPYC).", "Together these used 11 vCPU-minutes."]}}